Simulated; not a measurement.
{"formula": "EuOs4Sb12", "space_group": "Im-3", "property": "Mössbauer parameters", "of": {"nucleus": "151Eu"}, "method": {"name": "r²SCAN+rVV10", "program": "dft", "known_error": "In our tests its isomer shifts missed 26 measured ones by 1.3 mm/s on average, of a range of 14."}, "notes": ["The parameters are for atoms at rest. Velocities are for the γ ray of 21.54 keV.", "The isomer shift is against EuF₃, from the density at the nucleus by a straight line that is fitted to the measured shifts of 26 sites. It spreads the shifts of Eu(II) about half as widely again as they are measured. For Eu(III) it has held only in oxides and a fluoride. Beside Cl and Br, r²SCAN left that ion partly divalent, and its shift 4 mm/s too low.", "In a metal, Eu that is really trivalent or of intermediate valence can come out too nearly divalent, with a shift that is several mm/s too low.", "The values leave out spin–orbit coupling.", "The remaining notes are on the crystal's structure and ground state.", "r²SCAN puts Eu's filled 4f levels too high, which narrows the gap of a compound of divalent Eu or closes it, and its volume can be 5% too small."], "caution": "The crystal's structure or ground state is in some doubt; see the notes after the results.", "values": {"sites": {"Eu": {"isomer_shift_mm_per_s": -12.0, "quadrupole_coupling_mm_per_s": 0}}}, "structure": {"cell": {"a": 9.336}, "sites": [["Eu", "2a", 0, 0, 0], ["Os", "8c", 0.25, 0.25, 0.25], ["Sb", "24g", 0, 0.1567, 0.3409]], "relaxed_in": "r²SCAN+rVV10", "starting_structure": "a calculated one from the Materials Project"}, "ground_state": {"method": "r²SCAN+rVV10", "program": "dft", "energy_above_hull_meV_per_atom": 0, "magnetic_order": "ferromagnetic"}, "notes_on_the_results": {"notes": ["No hyperfine field is given, since in our tests at Eu and Gd its contact part was 3 to 8 times the whole measured field.", "The remaining notes are on the crystal's structure and ground state.", "The ground state's Fermi level lies about 0.8 eV below a gap of about 0.5 eV, with 2 holes between them for every 17 atoms.", "r²SCAN+rVV10 can choose the wrong magnetic order in a metal."]}, "run_times": {"this_property": ["r²SCAN+rVV10 single point with electric field gradients, 2 runs (17 atoms, spin-polarised): 53 s (6×6×6 k-mesh) and 78 s (8×8×8 k-mesh) on 16 vCPUs (AMD EPYC)."]}}